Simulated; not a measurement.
{"formula": "LiIn", "space_group": "Fd-3m", "property": "sound speeds, the Debye temperature, and rough estimates of the thermal conductivity", "method": {"name": "Christoffel's equation for sound, starting from the crystal as relaxed in rev-vdW-DF2", "program": "VASP 6.6.1", "run_in": "rev-vdW-DF2", "by_quantity": ["Debye temperature, longitudinal speed of sound, transverse speed of sound: rev-vdW-DF2, from the elastic constants"], "in_general": "The elastic constants, from strained cells in the ground state's own method, give the speeds and the Debye temperature. Cahill's model gives the conductivity of a glass, and Slack's formula a rough one for the crystal, with no scattering calculated and the anharmonicity guessed from Poisson's ratio. In our test on 51 measured crystals, with r²SCAN's elastic constants, Slack's was typically off by a factor of 2.6, either way. The ground state's own program gives the stresses. Our own scripts fit the elastic constants to them, and apply the published formulas."}, "structure": {"origin_choice": 2, "cell": {"a": 6.847}, "sites": [["Li", "8a", 0.125, 0.125, 0.125], ["In", "8b", 0.375, 0.375, 0.375]], "relaxed_in": "rev-vdW-DF2", "starting_structure": "a measured one from the Crystallography Open Database"}, "values": {"longitudinal_sound_speed_of_a_polycrystal_in_km/s": 3.06, "shear_sound_speed_of_a_polycrystal_in_km/s": 1.37, "Debye_mean_of_the_sound_speeds_in_km/s": 1.29, "highest_sound_speed_in_any_direction_in_km/s": 3.71, "lowest_sound_speed_in_any_direction_in_km/s": 0.48, "acoustic_impedance_of_a_polycrystal_in_MRayl": 15.4, "Debye_temperature_from_the_elastic_constants_in_K": 142, "least_lattice_thermal_conductivity_at_300_K_by_Cahill's_model_in_W/(m_K)": 0.42, "lattice_thermal_conductivity_at_300_K_by_Slack's_formula_in_W/(m_K)": null}, "notes_on_the_results": {"notes": ["Sound, from the elastic constants by VASP's rev-vdW-DF2: in a polycrystal 3.06 km/s lengthwise and 1.37 in shear, from a bulk modulus of 34.5 GPa, a shear modulus of 9.4 GPa and a density of 5.04 g/cm³. Its acoustic impedance is 15.4 MRayl.", "The three waves' speeds in km/s are 2.67, 2.28 and 2.28 along a. Over all directions they range from 0.48 to 3.71.", "Debye temperature: 142 K, from a mean speed of 1.29 km/s, which is over the single crystal's directions and weights the slowest waves most.", "Cahill's model gives 0.42 W/(m K) at 300 K for the conductivity that its lattice would have as a glass, which is roughly the least that it could have.", "In rev-vdW-DF2 it is a metal, whose electrons carry and scatter heat, so Slack's estimate is left out."]}, "run_times": {"this_calculation": ["The learned potential PET-OMat, finite-difference Hessian to precondition DFT's relaxation, 2 runs (4 atoms): 10 s each on 4 vCPUs (AMD EPYC).", "VASP, rev-vdW-DF2 relaxation in a fixed cell for the elastic constants, 2 runs (4 atoms, 15×15×15 k-mesh, 3 steps): 4.9 to 9.2 min each on 16 vCPUs (AMD EPYC).", "Together these used 3.8 vCPU-hours."]}}